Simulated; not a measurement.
{"formula": "NaCuThTe3", "space_group": "Cmcm", "property": "refractive index and optical absorption", "method": {"name": "r²SCAN+rVV10 by independent particles, moved to HSE06's gap, without excitons, local fields, phonons or spin–orbit coupling", "program": "dft", "known_error": "In our tests on 54 crystals with direct gaps over 1.2 eV, it missed the refractive index measured below the gap by 3% on average, while Abbe numbers were about a quarter too high, and absorption near the edge was often only half the measured."}, "notes": ["If p, d or f levels of Te form a band edge, spin–orbit coupling mixes them, which can brighten a weak or forbidden transition, though not one that parity forbids, and can shrink the spread between polarisations.", "The onsets share the error of HSE06's gap. In our tests on 80 compounds of Cu or Ag, HSE06 missed the measured gap by 0.35 eV on average, and was usually too narrow.", "Coordinates of k are in the reciprocal axes of the conventional cell.", "The remaining notes are on the crystal's structure and ground state.", "r²SCAN+rVV10 puts Cu's and Ag's filled d levels too high, so such a compound's gap is typically 0.6 to 1.1 eV too narrow, and can close.", "With spin–orbit coupling a gap in r²SCAN+rVV10 is usually too narrow, so it needn't be nearer the real one than the gap without."], "caution": "Some of these results are doubtful; see the notes after them.", "structure": {"cell": {"a": 4.338, "b": 14.454, "c": 11.528}, "sites": [["Na", "4c", 0, 0.2422, 0.25], ["Cu", "4c", 0, 0.5248, 0.25], ["Th", "4a", 0, 0, 0], ["Te", "4c", 0, 0.9157, 0.25], ["Te", "8f", 0, 0.3582, 0.5758]], "relaxed_in": "r²SCAN+rVV10", "starting_structure": "a calculated one from the Open Quantum Materials Database"}, "values": {"refractive_index_at_long_wavelengths": 2.87, "electronic_permittivity": 8.25, "refractive_index_at_589_nm": 3.44, "refractive_index_at_589_nm_by_polarisation": {"along a": 3.45, "along b": 3.34, "along c": 3.52}, "birefringence_at_long_wavelengths": 0.181, "birefringence_at_589_nm": 0.176, "abbe_number": null, "onset_of_direct_absorption_at_1_per_μm_eV": 1.89, "onset_above_band_gap_eV": 0.33, "onset_of_direct_absorption_at_10_per_μm_eV": 2.63, "direct_absorption_at_589_nm_per_μm": 3.2, "efficiency_of_an_ideal_solar_cell_0.5_μm_thick_by_direct_absorption_percent": 21.8}, "ground_state": {"method": "r²SCAN+rVV10", "program": "dft", "energy_above_hull_meV_per_atom": 7, "magnetic_order": "none"}, "notes_on_the_results": {"notes": ["Every transition is moved up by 0.34 eV, which makes the least direct gap 1.56 eV, as in HSE06. That is also its band gap.", "The transition across r²SCAN+rVV10's least direct gap, at the zone-boundary point k = (0, 1, 0), is weak: its Kane energy 2|p|²/m is 0.07 eV, as a mean over polarisations (0.22 along a, 0.00 along b and 0.00 along c). The first transition at that point whose mean Kane energy is 1 eV or more lies 1.02 eV higher.", "Direct absorption that is under 1 per μm, but can still matter in a thick piece, begins at the least direct gap of 1.56 eV.", "Some polarisation reaches 1 per μm at 1.73 eV, and at 2.13 eV all of them do, a spread of 0.40 eV. By axis, it is first reached at 1.73 eV along a, 1.88 eV along b and 2.13 eV along c.", "Up to 9 eV, the mean ε₂, smoothed by 0.1 eV, has peaks of 13 at 3.2 eV and 9.1 at 5.9 eV.", "Light of 589 nm lies above the direct gap, so the index there is the real part of a complex one, which we haven't tested and which can change fast with the wavelength. The mean index rises by 0.5622 from 656 to 486 nm, for an Abbe number of 4.3, which doesn't count, since the crystal absorbs at or near those wavelengths.", "Sunlight (AM1.5G) offers 26.9 mA/cm² above the band gap of 1.56 eV, of which a film 500 nm thick on a mirror, with no reflection at its front, absorbs 18.9. With only the radiative loss of a perfect absorber with that gap, a film's efficiency would be 21.8%.", "Spin–orbit coupling, which is left out, narrows the least direct gap by 0.14 eV, and may move the onsets by as much."]}, "run_times": {"this_property": ["HSE06 single point with band energies (12 atoms, 48 k-points, bands at 1 k-point): 20 s on 16 vCPUs (AMD EPYC).", "r²SCAN+rVV10 single point with independent-particle optics (12 atoms, 81 k-points, 176 bands, k·p interpolation between the k-points): 4.5 min on 4 vCPUs (Intel Xeon).", "r²SCAN+rVV10 single point with independent-particle optics (12 atoms, 81 k-points, 1 k-point for the optics, 44 empty bands): 79 s on 4 vCPUs (Intel Xeon).", "Together these used 29 vCPU-minutes."]}}